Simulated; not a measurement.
{"formula": "Cu2SiS3", "space_group": "Imm2", "property": "Bader charges", "method": {"name": "r²SCAN, with Bader's analysis of the density", "program": "our DFT code", "known_error": "In our tests on over 100 crystals, our DFT code's and VASP's mean charges of an element differed by 0.01 e in the median, and by about 0.3 e at most, in perchlorates, where our DFT code's match a calculation with all the electrons."}, "notes": ["Sites are numbered by element in the order of the structure's list, and are given only where an element's atoms differ by 0.05 e or more.", "A Bader charge is not an oxidation state: in a salt it's usually smaller, and in an alloy it also counts how the atoms share the space.", "Our own script averages the atoms' charges, and gives any maximum of the density on a bond between two like atoms of a non-metal or metalloid to those atoms.", "The remaining notes are on the crystal's structure and ground state.", "r²SCAN puts Cu's and Ag's filled d levels too high, so such a compound's gap is typically 0.6 to 1.1 eV too narrow, and can close."], "structure": {"cell": {"a": 3.634, "b": 10.918, "c": 5.274}, "sites": [["Cu", "4d", 0, 0.3368, 0], ["Si", "2a", 0, 0, 0.032], ["S", "2b", 0, 0.5, 0.2756], ["S", "4d", 0, 0.1629, 0.242]], "relaxed_in": "r²SCAN", "starting_structure": "a calculated one from the Open Quantum Materials Database"}, "values": {"mean_charges_e": {"Cu": 0.54, "Si": 2.52, "S": -1.2}, "charges_of_unlike_sites_e": {"S1": -1.24, "S2": -1.18}, "mean_basin_volumes_Å3": {"Cu": 13.3, "Si": 6.7, "S": 23.8}}, "ground_state": {"method": "r²SCAN", "program": "our DFT code", "energy_above_hull_meV_per_atom": 17, "magnetic_order": "none"}, "notes_on_the_results": {"notes": ["The remaining notes are on the crystal's structure and ground state.", "Another structure of this formula, one from the Materials Project in space group Cc, lies 11 meV per atom below the crystal."]}, "run_times": {"this_property": ["Our DFT code, r²SCAN single point with Bader charges (6 atoms, 360 k-points): 15 s on 4 vCPUs (AMD EPYC)."]}}